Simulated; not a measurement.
{"formula": "PbSe", "space_group": "Fm-3m", "property": "point defect", "of": {"defect": "La on Pb's site"}, "method": {"name": "r²SCAN+rVV10 supercell at one k-point, searched from several starting structures in PBEsol, corrected for its size, and set against HSE06's band edges", "program": "VASP 6.6.1, with our DFT code for the band edges and the permittivity, and pydefect 0.10.1 for the correction", "known_error": "Twenty donors' levels were 0.15 eV from measured ones on average, but the seven deeper than 0.1 eV were 0.4 off and the worst 1.4; formation energies were 0.5 eV off for Schottky and Frenkel pairs, nearly all in halides, and a like calculation of neutral oxygen vacancies was 0.8 eV off."}, "notes": ["Charges from +1 to −1 were calculated, in a supercell of 54 atoms whose images lie 13.0 Å apart. There, at one mean-value k-point, away from Γ, VASP relaxed nine defect structures with PBEsol, and then, with r²SCAN+rVV10, the best at each charge that the defect held. A relaxation stops, often at its first step in the second functional, once it is predicted to gain under 4 meV more in the first or 8 meV in the second, and that gain is counted. One that runs out of steps may have up to 50 meV left. The size correction (after Kumagai and Oba) uses a static permittivity of over 200.", "Only the nearest neighbours are listed, so longer bonds may be left out.", "The remaining notes are on the crystal's structure and ground state.", "Without spin–orbit coupling, the gap in r²SCAN+rVV10 of a compound of Pb, Bi or Po can be far wider than the real one, as it is in PbTe and Bi₂Te₃.", "With spin–orbit coupling a gap in r²SCAN+rVV10 is usually too narrow, so it needn't be nearer the real one than the gap without."], "caution": "Some of these results are doubtful; see the notes after them.", "structure": {"cell": {"a": 6.14}, "sites": [["Pb", "4a", 0, 0, 0], ["Se", "4b", 0.5, 0.5, 0.5]], "relaxed_in": "r²SCAN+rVV10", "starting_structure": "a calculated one from the Materials Project"}, "values": {"host_band_gap_eV": 0.72, "stable_charges": [1, 0], "further_charges_may_be_stable": true, "transition_levels": [{"charges": "+1/0", "above_valence_band_eV": 0.72, "below_conduction_band_eV": 0.0, "kind": "shallow donor"}], "formation_energy_with_fermi_level_at_valence_band_top_eV": {"+1": -0.66, "0": 0.06}, "formation_energy_with_fermi_level_in_mid_gap_eV": -0.3, "growth_for_these_energies": {"favours_the_defect": "most", "chemical_potentials_from_elements_at_0_K_eV": {"La": -3.88, "Pb": 0.0}, "in_equilibrium_with": ["elemental Pb", "solid La₂Se₃ (structure by analogy)"]}}, "ground_state": {"method": "r²SCAN+rVV10", "program": "our DFT code", "energy_above_hull_meV_per_atom": 0, "magnetic_order": "none"}, "notes_on_the_results": {"notes": ["Aligned by the mean electrostatic potential, HSE06's valence-band top lies 0.11 eV below r²SCAN+rVV10's, and its conduction-band bottom 0.04 eV above r²SCAN+rVV10's, whose gap is 0.57 eV with the supercell's settings. Spin–orbit coupling is left out, and may narrow that gap by up to about 1 eV. Unless it is said below, a deep level stays put while those edges move, so its depth changes by that edge's shift.", "The level (+1/0) is shallow: no deeper state of its electron was found by a search that began in PBEsol, and a hydrogen-like model with a calculated band mass of 0.17 free-electron masses binds it by under 0.01 eV.", "At a charge of +1, it has 6 Se at 3.01 Å, where Pb had 6 Se at 3.07 Å.", "Where La has a partly filled d or f shell, its levels are less sure, since r²SCAN misplaces such a shell. At a charge of −1 the extra electrons spread widely from each of the search's usual starting structures that settled in PBEsol, whose conduction band lies too low. So three distorted starting structures were relaxed again at a k-point where that band lies 0.86 eV higher. None gave a settled structure with those electrons localised in the gap. A DX centre isn't ruled out.", "With the Fermi level less than 0.66 eV above the valence-band top its energy is below zero, so it would form until it had pushed the Fermi level back.", "The remaining notes are on the crystal's structure and ground state.", "The crystal's relaxation began in space group Pnma with 8 atoms in the primitive cell, and ended within 0.03 Å of the higher symmetry of space group Fm-3m.", "An estimate puts this formula's other structure higher. It rests on a stored DFT result in our DFT code's r²SCAN+rVV10."]}, "run_times": {"this_property": ["Our DFT code, r²SCAN single point, 2 runs (2 atoms): 3 s (6×6×6 k-mesh) and 4 s (9×9×9 k-mesh) on 4 vCPUs (AMD EPYC).", "Our DFT code, r²SCAN single point with band energies, 3 runs (2 atoms, 7×7×7 k-mesh): from 3 s (bands at 73 k-points) to 4 s (bands at 4 k-points) on 4 vCPUs (AMD EPYC), summing to 10 s.", "Our DFT code, HSE06 single point (2 atoms, 6×6×6 k-mesh): 6 s on 16 vCPUs (AMD EPYC).", "Our DFT code, r²SCAN DFPT Γ-point phonons, permittivity and Born charges with their ground state (2 atoms, 9×9×9 k-mesh, further k-points of its own for the field's response): 20 s on 4 vCPUs (AMD EPYC).", "Our DFT code, r²SCAN DFPT Γ-point phonons with their ground state (2 atoms, 14×14×14 k-mesh): 7 s on 16 vCPUs (AMD EPYC).", "pydefect, finite-size charge corrections, 8 runs: 2 to 3 s each on 4 vCPUs (AMD EPYC), summing to 17 s.", "Its runs, timed or not, include those on the perfect crystal, and any on an element, but not those behind its hull of competing phases."]}}